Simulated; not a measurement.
{"formula": "MoOBr3", "space_group": "P2_1/c", "property": "band gap", "method": {"name": "HSE06, without phonons or spin–orbit coupling", "program": "dft", "known_error": "In our one test on a magnet of a 4d or 5d metal HSE06's gap was about 2 eV wider than the measured one, and in 44 magnetic insulators of 3d metals it missed by 0.7 eV on average."}, "notes": ["An atomic sphere holds only a third to three quarters of a 4d or 5d ion's spin.", "Coordinates of k are in the reciprocal axes of the conventional cell.", "The remaining notes are on the crystal's structure and ground state.", "r²SCAN+U+rVV10 can choose the wrong magnetic order, or give one to a crystal that really has none.", "A U can give moments to a compound with one d electron that really has none, as it does the metal SrVO₃, and VO₂, whose ions really pair."], "caution": "The crystal's structure or ground state is in some doubt; see the notes after the results.", "structure": {"cell": {"a": 3.872, "b": 11.466, "c": 12.081, "beta": 108.4}, "sites": [["Mo", "4e", 0.2001, 0.1188, 0.1188], ["O", "4e", 0.3644, 0.6113, 0.3887], ["Br", "4e", 0.1073, 0.6092, 0.6092], ["Br", "4e", 0.1125, 0.1699, 0.61], ["Br", "4e", 0.3298, 0.1101, 0.3302]], "relaxed_in": "r²SCAN+U+rVV10 (U = 2.7 eV on Mo)", "starting_structure": "a calculated one from the Materials Project"}, "values": {"band_gap_eV": 1.6, "gap_type": "indirect", "valence_top_at": "zone-boundary point k = (0.5, 0.5, 0)", "conduction_bottom_at": "zone-boundary point k = (0, 0.5, 0.5)", "least_direct_gap_eV": 1.64, "least_direct_gap_at": "zone-boundary point k = (0, 0, 0.5)", "sizes_of_the_largest_moments_within_atomic_spheres_μB": {"Mo": 0.4}}, "ground_state": {"method": "r²SCAN+U+rVV10", "program": "dft", "energy_above_hull_meV_per_atom": 17, "band_gap_eV": 1.16, "magnetic_order": "antiferromagnetic", "kind_of_order_is_decided_in_this_method": false}, "notes_on_the_results": {"notes": ["The remaining notes are on the crystal's structure and ground state.", "The magnetic order is undecided, since the lowest states are too close to rank with confidence.", "The gap depends on the order: in r²SCAN+U+rVV10 and on the same k-points, another state, with a net moment of 1.0 μB per formula unit, has a gap that is 0.39 eV narrower.", "A U works against bonds between atoms of Mo or W, and favours moments in their place. In this crystal, atoms of Mo or W have moments, and their polyhedra share edges or faces. Not all such neighbours really bond. But if these do, their moments, their couplings and the gap may be false, and a form with shorter bonds may be more stable. An oxide may also seem much more stable than it is: of 36 with such moments, the U lowered the energy above the hull in 28, and by over 100 meV per atom in 11.", "The gap in r²SCAN+U+rVV10 may be too narrow, but a U on Mo or W can also open a gap in a crystal that is really a metal."]}, "run_times": {"this_property": ["HSE06 single point with band energies, 2 runs (20 atoms, 20 k-points, bands at 8 k-points, spin-polarised): 52 to 83 s each on 32 vCPUs (Intel Xeon).", "PBEsol+U single point, 2 runs (20 atoms, 6 k-points, spin-polarised): 17 to 23 s each on 4 vCPUs (Intel Xeon).", "PBEsol+U search for the lowest filling of the orbitals (20 atoms, 6 k-points, spin-polarised, light settings): 34 s on 4 vCPUs (Intel Xeon).", "Together these used 77 vCPU-minutes."]}}